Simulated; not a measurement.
{"formula": "Y3Co2Ge4", "space_group": "C2/m", "property": "Bader charges", "method": {"name": "r²SCAN, with Bader's analysis of the density", "program": "our DFT code", "known_error": "In our tests on over 100 crystals, our DFT code's and VASP's mean charges of an element differed by 0.01 e in the median, and by about 0.3 e at most, in perchlorates, where our DFT code's match a calculation with all the electrons."}, "notes": ["Sites are numbered by element in the order of the structure's list, and are given only where an element's atoms differ by 0.05 e or more.", "A Bader charge is not an oxidation state: in a salt it's usually smaller, and in an alloy it also counts how the atoms share the space.", "Our own script averages the atoms' charges, and gives any maximum of the density on a bond between two like atoms of a non-metal or metalloid to those atoms.", "Electrons between the atoms, as in an electride, count as an atom's unless the density has a maximum there.", "The remaining notes are on the crystal's structure and ground state.", "A crystal with this formula and space group has been made, but this one began from another, predicted structure, and needn't have the same arrangement of atoms.", "r²SCAN puts the magnetic metals Cr, Fe and Co too low in energy beside many of their compounds, so one that has been made can seem unstable, most of all where that element is among its competing phases.", "r²SCAN can give a metal moments that are too large, or that the real one lacks, and can choose the wrong order."], "caution": "The crystal's structure or ground state is in some doubt; see the notes after the results.", "structure": {"cell": {"a": 10.817, "b": 4.075, "c": 8.154, "beta": 101.52}, "sites": [["Y", "2a", 0, 0, 0], ["Y", "4i", 0.3383, 0, 0.3449], ["Co", "4i", 0.3937, 0, 0.7216], ["Ge", "4i", 0.06, 0, 0.377], ["Ge", "4i", 0.2824, 0, 0.926]], "relaxed_in": "r²SCAN", "starting_structure": "a calculated one from the Alexandria database"}, "values": {"mean_charges_e": {"Y": 1.72, "Co": -0.7, "Ge": -0.94}, "charges_of_unlike_sites_e": {"Ge1": -0.98, "Ge2": -0.9}, "mean_basin_volumes_Å3": {"Y": 15.8, "Co": 18.0, "Ge": 23.2}}, "ground_state": {"method": "r²SCAN", "program": "our DFT code", "energy_above_hull_meV_per_atom": 84, "magnetic_order": "antiferromagnetic"}, "notes_on_the_results": {"notes": ["The remaining notes are on the crystal's structure and ground state.", "Another structure of this formula, one from the Materials Project in space group C2/m too but with its atoms arranged differently, lies 63 meV per atom below the crystal."]}, "run_times": {"this_property": ["Our DFT code, r²SCAN single point with Bader charges (18 atoms, 288 k-points, spin-polarised): 2.4 min on 16 vCPUs (Intel Xeon)."]}}